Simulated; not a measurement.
{"series": "Ions by the loss of X from Si(O)X2, in the gas", "what_changes": "the ligand X", "about": "These values are gathered from the members' own records, and the series may have further members that aren't given here. A pair of members is compared in the methods that have both. The methods disagree on it if two put it in opposite orders, each by more than any stated margin, and it's otherwise too close to tell if one is within that margin. Signs are counted likewise. A percentage is null where the mean size is within the margin. Agreement between methods doesn't show that they're right.", "quantities": [{"quantity": "the threshold at 0 K of dissociative attachment, with the electron on what is lost, in eV", "methods_and_checks": ["A threshold is the least energy that an electron has to bring for the parts at rest, with no barrier or resonance calculated, and a negative one means that the step gives out energy. Single points in PySCF, in a triple-zeta basis with diffuse functions (quadruple zeta for CCSD(T)), on ωB97X-D3(BJ) structures, with a shared spin–orbit shift and, unless the value is vertical, zero-point energy. A member may never have been made. Each ion has the lowest form that any start reached. Other isomers weren't searched for, and may lie lower. Thresholds of attachment aren't checked against measurements."], "members": [{"member": "e⁻ + Si(O)H2 → Si(O)H + H⁻ (X = H)", "ωB97M-V": 2.74, "PBE0-D3(BJ)": 2.75, "r²SCAN-D4": 2.64, "B2GP-PLYP-D3(BJ)": 2.92, "CCSD(T)": 2.8}, {"member": "e⁻ + Si(O)Me2 → Si(O)Me + CH3⁻ (X = Me)", "ωB97M-V": 3.62, "PBE0-D3(BJ)": 3.61, "r²SCAN-D4": 3.47, "B2GP-PLYP-D3(BJ)": 3.59, "CCSD(T)": 3.56}, {"member": "e⁻ + SiOF2 → SiOF + F⁻ (X = F)", "ωB97M-V": 2.82, "PBE0-D3(BJ)": 2.74, "r²SCAN-D4": 2.75, "B2GP-PLYP-D3(BJ)": 2.77, "CCSD(T)": 2.89}, {"member": "e⁻ + SiOCl2 → SiOCl + Cl⁻ (X = Cl)", "ωB97M-V": 0.76, "PBE0-D3(BJ)": 0.73, "r²SCAN-D4": 0.67, "B2GP-PLYP-D3(BJ)": 0.74, "CCSD(T)": 0.79}, {"member": "e⁻ + SiOBr2 → SiOBr + Br⁻ (X = Br)", "ωB97M-V": 0.25, "PBE0-D3(BJ)": 0.25, "r²SCAN-D4": 0.18, "B2GP-PLYP-D3(BJ)": 0.27, "CCSD(T)": 0.25}, {"member": "e⁻ + SiOI2 → SiOI + I⁻ (X = I)", "ωB97M-V": -0.31, "PBE0-D3(BJ)": -0.25, "r²SCAN-D4": -0.35, "B2GP-PLYP-D3(BJ)": -0.21, "CCSD(T)": -0.3}, {"member": "e⁻ + SiO(OH)2 → SiO(OH) + OH⁻ (X = OH, hydroxo)", "ωB97M-V": 3.7, "PBE0-D3(BJ)": 3.63, "r²SCAN-D4": 3.57, "B2GP-PLYP-D3(BJ)": 3.62, "CCSD(T)": 3.66}], "agreement": {"margin": 0.05, "all methods": {"on_each_member's_sign": {"agree": 7, "disagree": 0}, "on_each_pair's_order": {"agree": 19, "disagree": 1, "too_close_to_tell": 1}}, "PBE0-D3(BJ) against ωB97M-V": {"on_each_member's_sign": {"agree": 7, "disagree": 0}, "on_each_pair's_order": {"agree": 19, "disagree": 0, "too_close_to_tell": 2}, "mean_difference": -0.0171, "mean_absolute_difference_as_percent_of_the_mean_size": 1.8, "mean_absolute_difference_in_changes_between_members_as_percent_of_their_mean_size": 2.9}, "r²SCAN-D4 against ωB97M-V": {"on_each_member's_sign": {"agree": 7, "disagree": 0}, "on_each_pair's_order": {"agree": 21, "disagree": 0}, "mean_difference": -0.0929, "mean_absolute_difference_as_percent_of_the_mean_size": 4.6, "mean_absolute_difference_in_changes_between_members_as_percent_of_their_mean_size": 2.3}, "B2GP-PLYP-D3(BJ) against ωB97M-V": {"on_each_member's_sign": {"agree": 7, "disagree": 0}, "on_each_pair's_order": {"agree": 19, "disagree": 1, "too_close_to_tell": 1}, "mean_difference": 0.0171, "mean_absolute_difference_as_percent_of_the_mean_size": 3.4, "mean_absolute_difference_in_changes_between_members_as_percent_of_their_mean_size": 5.4}, "CCSD(T) against ωB97M-V": {"on_each_member's_sign": {"agree": 7, "disagree": 0}, "on_each_pair's_order": {"agree": 21, "disagree": 0}, "mean_difference": 0.01, "mean_absolute_difference_as_percent_of_the_mean_size": 1.9, "mean_absolute_difference_in_changes_between_members_as_percent_of_their_mean_size": 3.0}}}, {"quantity": "the threshold at 0 K of dissociative ionisation, in eV", "methods_and_checks": ["A threshold is the least energy that an electron has to bring for the parts at rest, with no barrier or resonance calculated, and a negative one means that the step gives out energy. Single points in PySCF, in a triple-zeta basis with diffuse functions (quadruple zeta for CCSD(T)), on ωB97X-D3(BJ) structures, with a shared spin–orbit shift and, unless the value is vertical, zero-point energy. A member may never have been made. Each ion has the lowest form that any start reached. Other isomers weren't searched for, and may lie lower. The check that follows covers only the members that are marked as within it. On 16 measured thresholds of dissociative ionisation (of halomethanes, three hydrides and three carbonyls), ωB97M-V is off by a mean of 0.25 eV (2.1%), which passes the limit of 3% that was set beforehand, as do its trends."], "members": [{"member": "e⁻ + Si(O)H2 → Si(O)H⁺ (rearranged) + H + 2 e⁻ (X = H)", "note": "Si(O)H⁺ has 1 stretched or broken Si–H bond (2.50 Å) and 1 new O–H contact at a bonding distance (0.96 Å). So this value isn't comparable with an intact ion's.", "ωB97M-V": 9.51, "PBE0-D3(BJ)": 9.72, "r²SCAN-D4": 9.95, "B2GP-PLYP-D3(BJ)": 9.74, "CCSD(T)": 9.8}, {"member": "e⁻ + Si(O)Me2 → Si(O)Me⁺ + CH3 + 2 e⁻ (X = Me)", "ωB97M-V": 11.76, "PBE0-D3(BJ)": 11.78, "r²SCAN-D4": 11.61, "B2GP-PLYP-D3(BJ)": 11.65, "CCSD(T)": 11.74}, {"member": "e⁻ + SiOF2 → SiOF⁺ + F + 2 e⁻ (X = F)", "ωB97M-V": 16.23, "PBE0-D3(BJ)": 16.19, "r²SCAN-D4": 16.26, "B2GP-PLYP-D3(BJ)": 16.15, "CCSD(T)": 16.24}, {"member": "e⁻ + SiOCl2 → SiOCl⁺ + Cl + 2 e⁻ (X = Cl)", "ωB97M-V": 13.62, "PBE0-D3(BJ)": 13.68, "r²SCAN-D4": 13.66, "B2GP-PLYP-D3(BJ)": 13.5, "CCSD(T)": 13.56}, {"member": "e⁻ + SiOBr2 → SiOBr⁺ + Br + 2 e⁻ (X = Br)", "ωB97M-V": 12.53, "PBE0-D3(BJ)": 12.7, "r²SCAN-D4": 12.68, "B2GP-PLYP-D3(BJ)": 12.51, "CCSD(T)": 12.53}, {"member": "e⁻ + SiOI2 → SiOI⁺ (rearranged) + I + 2 e⁻ (X = I)", "note": "SiOI⁺ has 1 stretched or broken Si–I bond (3.53 Å) and 1 new O–I contact at a bonding distance (1.99 Å). So this value isn't comparable with an intact ion's. The methods disagree on the form of SiOI⁺: another is lower in r²SCAN-D4, by up to 0.13 eV.", "ωB97M-V": 10.84, "PBE0-D3(BJ)": 11.42, "r²SCAN-D4": 11.59, "B2GP-PLYP-D3(BJ)": 11.22, "CCSD(T)": 11.06}, {"member": "e⁻ + SiO(OH)2 → SiO(OH)⁺ + OH + 2 e⁻ (X = OH, hydroxo)", "ωB97M-V": 14.5, "PBE0-D3(BJ)": 14.48, "r²SCAN-D4": 14.46, "B2GP-PLYP-D3(BJ)": 14.44, "CCSD(T)": 14.52}], "agreement": {"margin": 0.05, "all methods": {"on_each_member's_sign": {"agree": 7, "disagree": 0}, "on_each_pair's_order": {"agree": 20, "disagree": 0, "too_close_to_tell": 1}}, "PBE0-D3(BJ) against ωB97M-V": {"on_each_member's_sign": {"agree": 7, "disagree": 0}, "on_each_pair's_order": {"agree": 21, "disagree": 0}, "mean_difference": 0.14, "mean_absolute_difference_as_percent_of_the_mean_size": 1.2, "mean_absolute_difference_in_changes_between_members_as_percent_of_their_mean_size": 8.4}, "r²SCAN-D4 against ωB97M-V": {"on_each_member's_sign": {"agree": 7, "disagree": 0}, "on_each_pair's_order": {"agree": 20, "disagree": 0, "too_close_to_tell": 1}, "mean_difference": 0.174, "mean_absolute_difference_as_percent_of_the_mean_size": 1.8, "mean_absolute_difference_in_changes_between_members_as_percent_of_their_mean_size": 12.9}, "B2GP-PLYP-D3(BJ) against ωB97M-V": {"on_each_member's_sign": {"agree": 7, "disagree": 0}, "on_each_pair's_order": {"agree": 21, "disagree": 0}, "mean_difference": 0.0314, "mean_absolute_difference_as_percent_of_the_mean_size": 1.1, "mean_absolute_difference_in_changes_between_members_as_percent_of_their_mean_size": 7.6}, "CCSD(T) against ωB97M-V": {"on_each_member's_sign": {"agree": 7, "disagree": 0}, "on_each_pair's_order": {"agree": 21, "disagree": 0}, "mean_difference": 0.0657, "mean_absolute_difference_as_percent_of_the_mean_size": 0.7, "mean_absolute_difference_in_changes_between_members_as_percent_of_their_mean_size": 5.3}}}, {"quantity": "the threshold at 0 K of dissociative attachment, with the electron on what remains, in eV", "methods_and_checks": ["A threshold is the least energy that an electron has to bring for the parts at rest, with no barrier or resonance calculated, and a negative one means that the step gives out energy. Single points in PySCF, in a triple-zeta basis with diffuse functions (quadruple zeta for CCSD(T)), on ωB97X-D3(BJ) structures, with a shared spin–orbit shift and, unless the value is vertical, zero-point energy. A member may never have been made. Each ion has the lowest form that any start reached. Other isomers weren't searched for, and may lie lower. Thresholds of attachment aren't checked against measurements."], "members": [{"member": "e⁻ + Si(O)H2 → Si(O)H⁻ + H (X = H)", "ωB97M-V": 1.47, "PBE0-D3(BJ)": 1.44, "r²SCAN-D4": 1.52, "B2GP-PLYP-D3(BJ)": 1.54, "CCSD(T)": 1.5}, {"member": "e⁻ + Si(O)Me2 → Si(O)Me⁻ + CH3 (X = Me)", "ωB97M-V": 1.75, "PBE0-D3(BJ)": 1.78, "r²SCAN-D4": 1.66, "B2GP-PLYP-D3(BJ)": 1.74, "CCSD(T)": 1.67}, {"member": "e⁻ + SiOF2 → SiOF⁻ + F (X = F)", "ωB97M-V": 3.17, "PBE0-D3(BJ)": 3.15, "r²SCAN-D4": 3.35, "B2GP-PLYP-D3(BJ)": 3.27, "CCSD(T)": 3.27}, {"member": "e⁻ + SiOCl2 → SiOCl⁻ + Cl (X = Cl)", "ωB97M-V": 1.12, "PBE0-D3(BJ)": 1.24, "r²SCAN-D4": 1.33, "B2GP-PLYP-D3(BJ)": 1.17, "CCSD(T)": 1.14}, {"member": "e⁻ + SiOBr2 → SiOBr⁻ + Br (X = Br)", "ωB97M-V": 0.16, "PBE0-D3(BJ)": 0.39, "r²SCAN-D4": 0.49, "B2GP-PLYP-D3(BJ)": 0.31, "CCSD(T)": 0.23}, {"member": "e⁻ + SiOI2 → SiOI⁻ + I (X = I)", "ωB97M-V": -0.81, "PBE0-D3(BJ)": -0.48, "r²SCAN-D4": -0.46, "B2GP-PLYP-D3(BJ)": -0.56, "CCSD(T)": -0.72}, {"member": "e⁻ + SiO(OH)2 → SiO(OH)⁻ + OH (X = OH, hydroxo)", "ωB97M-V": 2.78, "PBE0-D3(BJ)": 2.78, "r²SCAN-D4": 2.86, "B2GP-PLYP-D3(BJ)": 2.87, "CCSD(T)": 2.83}], "agreement": {"margin": 0.05, "all methods": {"on_each_member's_sign": {"agree": 7, "disagree": 0}, "on_each_pair's_order": {"agree": 21, "disagree": 0}}, "PBE0-D3(BJ) against ωB97M-V": {"on_each_member's_sign": {"agree": 7, "disagree": 0}, "on_each_pair's_order": {"agree": 21, "disagree": 0}, "mean_difference": 0.0943, "mean_absolute_difference_as_percent_of_the_mean_size": 6.7, "mean_absolute_difference_in_changes_between_members_as_percent_of_their_mean_size": 9.5}, "r²SCAN-D4 against ωB97M-V": {"on_each_member's_sign": {"agree": 7, "disagree": 0}, "on_each_pair's_order": {"agree": 21, "disagree": 0}, "mean_difference": 0.159, "mean_absolute_difference_as_percent_of_the_mean_size": 11.5, "mean_absolute_difference_in_changes_between_members_as_percent_of_their_mean_size": 11.3}, "B2GP-PLYP-D3(BJ) against ωB97M-V": {"on_each_member's_sign": {"agree": 7, "disagree": 0}, "on_each_pair's_order": {"agree": 21, "disagree": 0}, "mean_difference": 0.1, "mean_absolute_difference_as_percent_of_the_mean_size": 6.4, "mean_absolute_difference_in_changes_between_members_as_percent_of_their_mean_size": 5.7}, "CCSD(T) against ωB97M-V": {"on_each_member's_sign": {"agree": 7, "disagree": 0}, "on_each_pair's_order": {"agree": 21, "disagree": 0}, "mean_difference": 0.04, "mean_absolute_difference_as_percent_of_the_mean_size": 3.9, "mean_absolute_difference_in_changes_between_members_as_percent_of_their_mean_size": 4.0}}}]}